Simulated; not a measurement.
{"formula": "Ba3SnTeS4", "space_group": "Cmcm", "property": "spin–orbit splittings at the band edges", "method": {"name": "r²SCAN with spin–orbit coupling", "program": "dft", "known_error": "In our tests on 11 semiconductors with no atom heavier than tellurium, r²SCAN's split-off energies were typically 5% under the measured ones (in Carrier and Wei, arXiv:cond-mat/0403409), while its gaps are usually too narrow, and its spin splittings have had only one test against measurement (Sakano et al., arXiv:1205.3005)."}, "notes": ["The bands, and so the gap, were made self-consistent with spin–orbit coupling, with no atom moved.", "The crystal has an inversion, which with time reversal keeps every level twofold, so no band's spins are split.", "Coordinates of k are in the reciprocal axes of the conventional cell.", "The remaining notes are on the crystal's structure and ground state.", "The gap in r²SCAN+rVV10 is typically 20 to 30% too narrow, by our tests.", "With spin–orbit coupling a gap in r²SCAN+rVV10 is usually too narrow, so it needn't be nearer the real one than the gap without."], "values": {"r²SCAN_gap_without_the_coupling_eV": 2.23, "r²SCAN_gap_with_the_coupling_eV": 2.1, "valence_top_at": "Γ", "conduction_bottom_at": "zone-boundary point k = (0, 1, 0)", "valence_spin_splitting_meV": 0, "valence_spin_splitting_coefficient_α_eV_Å": 0, "conduction_spin_splitting_meV": 0, "conduction_spin_splitting_coefficient_α_eV_Å": 0}, "structure": {"cell": {"a": 6.968, "b": 16.442, "c": 9.795}, "sites": [["Ba", "4c", 0, 0.0498, 0.25], ["Ba", "8f", 0, 0.3456, 0.0164], ["Sn", "4c", 0, 0.8162, 0.25], ["Te", "4c", 0, 0.504, 0.25], ["S", "8f", 0, 0.1068, 0.5475], ["S", "8g", 0.2264, 0.2313, 0.25]], "relaxed_in": "r²SCAN+rVV10", "starting_structure": "a calculated one from the Open Quantum Materials Database"}, "ground_state": {"method": "r²SCAN+rVV10", "program": "dft", "energy_above_hull_meV_per_atom": 10, "magnetic_order": "none"}, "notes_on_the_results": {"notes": ["Without the coupling, neither edge is a threefold level that lies clear of the other bands, so no split-off energy is given."]}, "run_times": {"this_property": ["r²SCAN single point, 2 runs (18 atoms): 21 s (72 k-points) and 22 s (24 k-points) on 4 vCPUs (AMD EPYC).", "r²SCAN single point with band energies (18 atoms, 24 k-points, bands at 49 k-points): 18 s on 16 vCPUs (AMD EPYC).", "r²SCAN single point with band energies (18 atoms, 24 k-points, bands at 8 k-points): 21 s on 4 vCPUs (AMD EPYC).", "r²SCAN+SOC single point with band energies (18 atoms, 24 k-points, with a search for the band edges over many further k-points): 28 s on 16 vCPUs (AMD EPYC).", "Together these used 17 vCPU-minutes."]}}